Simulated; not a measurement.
{"formula": "Co2FeO4", "space_group": "Imma", "property": "surface energy and band edges", "of": {"face": "(1 1 0)", "termination": "half a plane of Co, with CoFeO4 at 1.03 Å beneath it as cut"}, "method": {"name": "r²SCAN+U (U = 2.3 eV on Co and 2.5 eV on Fe) on a slab", "program": "dft", "known_error": "Magnets with a gap are untested, and on ten faces of other crystals ionisation energies were on average 0.8 eV too low in r²SCAN and 0.4 eV off in HSE06, and up to 1.7 and 1.1 too low. No slab in those tests had a U."}, "notes": ["The slab was started in the crystal's magnetic order, and no other was tried at the face.", "The band edges are the crystal's own, and leave out the face's states in the gap.", "The moments are sizes, for each element's outermost atoms, however deep those lie. Each is within a sphere whose radius is about 0.4 of its atom's shortest bond, so a change in that bond at the face changes the value by that alone.", "The cut leaves half of one plane on each side, and a face that ends in a whole plane can have very different values.", "The cut breaks 11.7 Co–O (1.94 to 1.98 Å) and 5.8 Fe–O (2.00 to 2.01 Å) bonds per nm², for the two new faces together.", "The slab is bare and stoichiometric. A learned potential (PET-OMat) chose its cut and starting positions, from which r²SCAN+U relaxed it, with its middle held. A reconstruction may have been missed.", "The remaining notes are on the crystal's structure and ground state.", "In our tests on oxides, the gap in r²SCAN with a U missed measured ones by 0.5 eV on average, and was about as often too wide as too narrow.", "r²SCAN+U can choose the wrong magnetic order, or give one to a crystal that really has none."], "caution": "Some of these results are doubtful; see the notes after them.", "values": {"surface_energy_J_per_m2": 1.38, "ionisation_energy_eV": 5.09, "electron_affinity_eV": 3.71, "gap_at_face_eV": 1.26, "empty_surface_states_below_conduction_bottom_eV": 0.12, "tensile_surface_stress_averaged_over_directions_N_per_m": 1.3, "outer_atoms_move_out_from_slab_middle_A": {"Co": -0.79}, "moment_within_spheres_of_topmost_atoms_μB": {"Co": 2.45, "Fe": 3.83}, "their_moment_within_spheres_in_the_crystal_μB": {"Co": 2.44, "Fe": 3.98}}, "structure": {"cell": {"a": 5.822, "b": 5.88, "c": 8.279}, "sites": [["Co", "4c", 0.25, 0.25, 0.25], ["Co", "4e", 0, 0.25, 0.6229], ["Fe", "4a", 0, 0, 0], ["O", "8h", 0, 0.0299, 0.2437], ["O", "8i", 0.2329, 0.25, 0.0171]], "relaxed_in": "r²SCAN+U (U = 2.3 eV on Co and 2.5 eV on Fe)", "starting_structure": "a calculated one from the Materials Project", "slab": {"atoms": 140, "thickness_A": 20.7, "surface_cell": {"a": 8.27, "b": 8.28, "gamma": 90.0}}}, "ground_state": {"method": "r²SCAN+U", "program": "dft", "energy_above_hull_meV_per_atom": 29, "magnetic_order": "ferrimagnetic"}, "notes_on_the_results": {"notes": ["Those differ slightly, which adds to the error of any difference between the runs, and can by itself fail a check.", "Relaxing moves Co atoms by up to 1.3 Å, so the values are of a face that has rearranged, and may no longer end as it was cut.", "A calculation of the band edges in HSE06 failed.", "In the slab's middle, the orbitals that have a U started from the crystal's own filling. Near its faces they went on from a thinner slab's, which had started from that too. The free atoms were slightly shaken. Some or all of the outer Co ions ended in another filling than the crystal's. The outer ions' other fillings weren't searched, and one may lie lower."]}, "run_times": {"this_property": ["The learned potential PET-OMat, first guess at the structure, which DFT may not use (14 atoms): 10 s on 4 vCPUs (AMD EPYC).", "The learned potential PET-OMat, screening and relaxations of candidate slabs, 3 runs (at most 96 atoms): from 2.2 min (1 face) to 7.0 min (12 faces) on 16 vCPUs (AMD EPYC), summing to 13 min.", "r²SCAN+U single point, 25 runs (spin-polarised): from 14 s (14 atoms, 225 k-points) to 86 min (70 atoms, 100 k-points, cell with vacuum) on 16 vCPUs, summing to 4.8 h.", "r²SCAN+U single point, 3 runs (14 atoms, 96 k-points, spin-polarised): 30 to 44 s each on 4 vCPUs (Intel Xeon), summing to 1.8 min.", "r²SCAN+U single point (140 atoms, 50 k-points, spin-polarised, cell with vacuum): 1.8 h on 32 vCPUs (Intel Xeon).", "r²SCAN+U relaxation in a fixed cell (42 atoms, 9 k-points, spin-polarised, cell with vacuum, 9 steps): 28 min on 16 vCPUs (AMD EPYC).", "r²SCAN+U relaxation in a fixed cell, 14 runs (spin-polarised): from 36 s (14 atoms, 96 k-points, 5 steps) to 34 min (70 atoms, 49 k-points, cell with vacuum, 5 steps) on 16 vCPUs, summing to 2.8 h.", "r²SCAN+U single point with band energies, 4 runs (spin-polarised, cell with vacuum): from 17 min (140 atoms, 15 k-points, bands at 22 k-points) to 42 min (140 atoms, 9 k-points, bands at 20 k-points) on 16 vCPUs, summing to 1.8 h.", "r²SCAN+U single point with band energies (14 atoms, 48 k-points, bands at 1 k-point, spin-polarised): 19 s on 4 vCPUs (Intel Xeon).", "HSE06 single point with band energies (14 atoms, 48 k-points, bands at 2 k-points, spin-polarised): 66 s on 16 vCPUs (Intel Xeon).", "HSE06 single point, with its SCF unconverged, 2 runs (42 atoms, 16 k-points, spin-polarised, cell with vacuum): 6.8 to 44 min each on 16 vCPUs.", "HSE06 single point, with its SCF unconverged, 5 runs (84 atoms, spin-polarised, cell with vacuum): from 43 min to 63 min (both of those: 6 k-points) on 32 vCPUs (Intel Xeon), summing to 4.2 h.", "HSE06 single point, unfinished (84 atoms, 4 k-points, spin-polarised, cell with vacuum): 5.0 h on 32 vCPUs (Intel Xeon).", "r²SCAN+U single point, with its SCF unconverged (70 atoms, 16 k-points, spin-polarised, cell with vacuum): 39 min on 16 vCPUs (AMD EPYC).", "r²SCAN+U single point, with its SCF unconverged, 2 runs (70 atoms, 100 k-points, spin-polarised, cell with vacuum): 3.4 to 6.1 h each on 32 vCPUs (Intel Xeon).", "r²SCAN+U single point (70 atoms, 16 k-points, spin-polarised, cell with vacuum): 2.0 h on 32 vCPUs (AMD EPYC).", "r²SCAN+U single point, out of memory (70 atoms, 100 k-points, spin-polarised, cell with vacuum): 18 s on 32 vCPUs (Intel Xeon).", "Together these used 904 vCPU-hours.", "These runs were for 6 cuts of its faces together."]}}